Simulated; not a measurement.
{"series": "Core levels of the products of the adsorption of HBr on hydroxylated amorphous oxides", "what_changes": "the oxide", "about": "These values are gathered from the members' own records, and the series may have further members that aren't given here. A pair of members is compared in the methods that have both. The methods disagree on it if two put it in opposite orders, each by more than any stated margin, and it's otherwise too close to tell if one is within that margin. Signs are counted likewise. A percentage is null where the mean size is within the margin. Agreement between methods doesn't show that they're right.", "quantities": [{"quantity": "Br 3d5/2 binding energy from the clean face's vacuum level, in eV", "methods_and_checks": ["Plane-wave PAW DFT in VASP 6.6.1, as the difference of total energies with and without a core hole, corrected on a surface for the hole's periodic images. Each functional takes the same structure, which r²SCAN+rVV10 in our DFT code relaxed, mostly from a learned potential's proposal. Each element's binding energies are tied to one measured line, so the functionals' agreement on their size shows little, and it's their changes between members that test them. The runs have a frozen core, and on our test molecules r²SCAN's 2p shifts of Al, Si, P and S were on average 6 to 7% larger than all-electron PySCF's, by up to 0.6 eV, and some metals' were off by as large a share or more. A small shift whose initial- and final-state parts nearly cancel can be off by a larger one. A member with unlike atoms of an element gives the sort that its note names. Unless the quantity names an element, that atom can be of another element from one member to the next, as the one that binds comes first. Outside metals each face has its own zero, its vacuum level, so a change of binding energy between faces includes that of their potentials, and spectra wouldn't show it as it stands. Members can differ in their site and coverage, and their own records have the known errors."], "members": [{"member": "amorphous Al₂O₃ with 7.2 OH per nm²", "note": "3d5/2 of Br (which has no bond to the surface); its sort is unchecked against measurements", "r²SCAN": 73.51, "HSE06": 73.47, "PBEsol": 73.57}, {"member": "amorphous InGaZnO₄ with 6.9 OH per nm²", "note": "3d5/2 of Br, bonded to Ga of the surface; its sort is unchecked against measurements", "r²SCAN": 74.08, "HSE06": 74.12, "PBEsol": 74.07}, {"member": "amorphous HfO₂ with 6.7 OH per nm²", "note": "3d5/2 of Br (which has no bond to the surface); its sort is unchecked against measurements", "r²SCAN": 72.59, "HSE06": 72.57, "PBEsol": 72.73}, {"member": "amorphous Ta₂O₅ with 4.7 OH per nm²", "note": "3d5/2 of Br, bonded to Ta of the surface; its sort is unchecked against measurements", "r²SCAN": 73.14, "HSE06": 73.18, "PBEsol": 73.2}], "agreement": {"margin": 0.1, "all methods": {"on_each_member's_sign": {"agree": 4, "disagree": 0}, "on_each_pair's_order": {"agree": 6, "disagree": 0}}, "HSE06 against r²SCAN": {"on_each_member's_sign": {"agree": 4, "disagree": 0}, "on_each_pair's_order": {"agree": 6, "disagree": 0}, "mean_difference": 0.005, "mean_absolute_difference_as_percent_of_the_mean_size": 0.0, "mean_absolute_difference_in_changes_between_members_as_percent_of_their_mean_size": 6.2}, "PBEsol against r²SCAN": {"on_each_member's_sign": {"agree": 4, "disagree": 0}, "on_each_pair's_order": {"agree": 6, "disagree": 0}, "mean_difference": 0.0625, "mean_absolute_difference_as_percent_of_the_mean_size": 0.1, "mean_absolute_difference_in_changes_between_members_as_percent_of_their_mean_size": 9.3}}}, {"quantity": "shift from free HBr's Br bonded to H, in eV", "methods_and_checks": ["Plane-wave PAW DFT in VASP 6.6.1, as the difference of total energies with and without a core hole, corrected on a surface for the hole's periodic images. Each functional takes the same structure, which r²SCAN+rVV10 in our DFT code relaxed, mostly from a learned potential's proposal. Each element's binding energies are tied to one measured line, so the functionals' agreement on their size shows little, and it's their changes between members that test them. The runs have a frozen core, and on our test molecules r²SCAN's 2p shifts of Al, Si, P and S were on average 6 to 7% larger than all-electron PySCF's, by up to 0.6 eV, and some metals' were off by as large a share or more. A small shift whose initial- and final-state parts nearly cancel can be off by a larger one. A member with unlike atoms of an element gives the sort that its note names. Unless the quantity names an element, that atom can be of another element from one member to the next, as the one that binds comes first. Outside metals each face has its own zero, its vacuum level, so a change of binding energy between faces includes that of their potentials, and spectra wouldn't show it as it stands. Members can differ in their site and coverage, and their own records have the known errors."], "members": [{"member": "amorphous Al₂O₃ with 7.2 OH per nm²", "note": "3d5/2 of Br (which has no bond to the surface); counted from free HBr's Br bonded to H; its sort is unchecked against measurements", "r²SCAN": -3.85, "HSE06": -3.89, "PBEsol": -3.79}, {"member": "amorphous InGaZnO₄ with 6.9 OH per nm²", "note": "3d5/2 of Br, bonded to Ga of the surface; counted from free HBr's Br bonded to H; its sort is unchecked against measurements", "r²SCAN": -3.28, "HSE06": -3.24, "PBEsol": -3.29}, {"member": "amorphous HfO₂ with 6.7 OH per nm²", "note": "3d5/2 of Br (which has no bond to the surface); counted from free HBr's Br bonded to H; its sort is unchecked against measurements", "r²SCAN": -4.77, "HSE06": -4.79, "PBEsol": -4.63}, {"member": "amorphous Ta₂O₅ with 4.7 OH per nm²", "note": "3d5/2 of Br, bonded to Ta of the surface; counted from free HBr's Br bonded to H; its sort is unchecked against measurements", "r²SCAN": -4.22, "HSE06": -4.18, "PBEsol": -4.16}], "agreement": {"margin": 0.1, "all methods": {"on_each_member's_sign": {"agree": 4, "disagree": 0}, "on_each_pair's_order": {"agree": 6, "disagree": 0}}, "HSE06 against r²SCAN": {"on_each_member's_sign": {"agree": 4, "disagree": 0}, "on_each_pair's_order": {"agree": 6, "disagree": 0}, "mean_difference": 0.005, "mean_absolute_difference_as_percent_of_the_mean_size": 0.9, "mean_absolute_difference_in_changes_between_members_as_percent_of_their_mean_size": 6.2}, "PBEsol against r²SCAN": {"on_each_member's_sign": {"agree": 4, "disagree": 0}, "on_each_pair's_order": {"agree": 6, "disagree": 0}, "mean_difference": 0.0625, "mean_absolute_difference_as_percent_of_the_mean_size": 1.7, "mean_absolute_difference_in_changes_between_members_as_percent_of_their_mean_size": 9.3}}}, {"quantity": "shift from the substrate's own line, of a surface atom that the species has changed, in eV", "methods_and_checks": ["Plane-wave PAW DFT in VASP 6.6.1, as the difference of total energies with and without a core hole, corrected on a surface for the hole's periodic images. Each functional takes the same structure, which r²SCAN+rVV10 in our DFT code relaxed, mostly from a learned potential's proposal. Each element's binding energies are tied to one measured line, so the functionals' agreement on their size shows little, and it's their changes between members that test them. The runs have a frozen core, and on our test molecules r²SCAN's 2p shifts of Al, Si, P and S were on average 6 to 7% larger than all-electron PySCF's, by up to 0.6 eV, and some metals' were off by as large a share or more. A small shift whose initial- and final-state parts nearly cancel can be off by a larger one. A member with unlike atoms of an element gives the sort that its note names. Unless the quantity names an element, that atom can be of another element from one member to the next, as the one that binds comes first. Outside metals each face has its own zero, its vacuum level, so a change of binding energy between faces includes that of their potentials, and spectra wouldn't show it as it stands. Members can differ in their site and coverage, and their own records have the known errors."], "members": [{"member": "amorphous Al₂O₃ with 7.2 OH per nm²", "note": "1s of surface O bonded to 2 H and Al; its sort is unchecked against measurements", "r²SCAN": 3.43, "HSE06": 3.45, "PBEsol": 3.28}, {"member": "amorphous InGaZnO₄ with 6.9 OH per nm²", "note": "2p3/2 of surface Ga bonded to 3 O, and to Br of the species; its sort is unchecked against measurements", "r²SCAN": 0.73, "HSE06": 0.74, "PBEsol": 0.73}, {"member": "amorphous HfO₂ with 6.7 OH per nm²", "note": "1s of surface O bonded to 2 H and Hf; its sort is unchecked against measurements", "r²SCAN": 3.14, "HSE06": 3.15, "PBEsol": 2.89}, {"member": "amorphous Ta₂O₅ with 4.7 OH per nm²", "note": "4f7/2 of surface Ta bonded to 5 O, and to Br of the species; its sort is unchecked against measurements", "r²SCAN": -0.01, "HSE06": -0.05, "PBEsol": -0.01}], "agreement": {"margin": 0.1, "all methods": {"on_each_member's_sign": {"agree": 3, "disagree": 0, "too_close_to_tell": 1}, "on_each_pair's_order": {"agree": 6, "disagree": 0}}, "HSE06 against r²SCAN": {"on_each_member's_sign": {"agree": 3, "disagree": 0, "too_close_to_tell": 1}, "on_each_pair's_order": {"agree": 6, "disagree": 0}, "mean_difference": 0.0, "mean_absolute_difference_as_percent_of_the_mean_size": 1.1, "mean_absolute_difference_in_changes_between_members_as_percent_of_their_mean_size": 1.4}, "PBEsol against r²SCAN": {"on_each_member's_sign": {"agree": 3, "disagree": 0, "too_close_to_tell": 1}, "on_each_pair's_order": {"agree": 6, "disagree": 0}, "mean_difference": -0.1, "mean_absolute_difference_as_percent_of_the_mean_size": 5.5, "mean_absolute_difference_in_changes_between_members_as_percent_of_their_mean_size": 7.1}}}]}